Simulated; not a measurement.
{"formula": "MnNiPtAl", "space_group": "F-43m", "property": "magnetic moments under pressure", "method": {"name": "r²SCAN, from cells of slightly less and more volume with the shape and atoms relaxed, at 0 K", "program": "dft", "known_error": "In our tests of r²SCAN on three strongly magnetic metals, the net moment's fall with pressure was within 12% of the measured one in two of them, but three times too small in YFe₂, and in 29 crystals whose d ln m/d ln V was 1 or more, another meta-GGA found no magnetic order in half, and typically differed by a factor of two in the rest."}, "notes": ["The values leave out spin–orbit coupling.", "The remaining notes are on the crystal's structure and ground state.", "r²SCAN can give a metal moments that are too large, or that the real one lacks, and can choose the wrong order."], "caution": "Some of these results are doubtful; see the notes after them.", "structure": {"cell": {"a": 5.993}, "sites": [["Mn", "4a", 0, 0, 0], ["Ni", "4c", 0.25, 0.25, 0.25], ["Pt", "4d", 0.75, 0.75, 0.75], ["Al", "4b", 0.5, 0.5, 0.5]], "relaxed_in": "r²SCAN", "starting_structure": "a calculated one from the Open Quantum Materials Database"}, "values": {"log_moment_slope_with_log_volume": 0.52, "hydrostatic_bulk_modulus_GPa": 176}, "ground_state": {"method": "r²SCAN", "program": "dft", "energy_above_hull_meV_per_atom": 28, "magnetic_order": "ferromagnetic"}, "notes_on_the_results": {"notes": ["With 2% less and more volume (steps of 0.02 in ln V), and the shape and atoms relaxed, in the same magnetic order, the pressure changes by +3.67 and −3.36 GPa, which is a bulk modulus of 176 GPa.", "The integral of the spin density's size, which is 1.27 μB per atom, changes by −1.11% when squeezed and by +0.98% when stretched, so d ln m/d ln V is 0.52. The net moment changes by −0.049 and +0.040 μB per formula unit.", "In this method a strain lowers the structure's energy, so it is mechanically unstable, and these results are for it with its symmetry kept.", "The remaining notes are on the crystal's structure and ground state.", "Another structure of this formula, one from Alexandria in space group I-4m2, lies 20 meV per atom below the crystal."]}, "run_times": {"this_property": ["r²SCAN relaxation in a fixed cell, 3 runs (4 atoms, 16×16×16 k-mesh, spin-polarised, 1 step): 11 to 21 s each on 16 vCPUs (Intel Xeon), summing to 46 s."]}}